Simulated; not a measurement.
{"formula": "BaCrSbO6", "space_group": "P312", "property": "Mössbauer parameters", "of": {"nucleus": "121Sb"}, "method": {"name": "r²SCAN", "program": "dft", "known_error": "In our tests its isomer shifts missed 16 measured ones by 0.5 mm/s on average, and its quadrupole couplings missed 83 measured ones of various elements, three of them Sb's, by 10% in the median."}, "notes": ["The parameters are for atoms at rest. Velocities are for the γ ray of 37.13 keV. They are calculated without the U, on the structure and in the magnetic order that r²SCAN+U gave. The coupling is eQVzz, for the ground level's tabulated quadrupole moment Q of −543 mb (Stone, IAEA, INDC(NDS)-0833, 2021).", "The hyperfine field rests on the calculated magnetic order, leaves out its orbital and dipolar parts, and isn't given as a value. At Sb in Pd₂MnSb it was 15% too large (Phys. Rev. C 13, OSTI 7362589).", "The isomer shift is against InSb, from the density at the nucleus by a straight line that is fitted to the measured shifts of 16 sites. In our tests that line put InSb itself at +0.47 mm/s, and not at zero. How well it ranks similar crystals hasn't been tested.", "Spin–orbit coupling is left out, which can move the gradients at and beside Sb. In our tests it moved some heavy elements' by next to nothing, and Bi's in Bi₂Se₃ by over half.", "The gradients are those of the magnetic state, whose order, uneven filling of the orbitals or slight distortion can give a site a gradient or an asymmetry that the structure's symmetry forbids.", "The remaining notes are on the crystal's structure and ground state.", "In our tests on oxides, the gap in r²SCAN with a U missed measured ones by 0.5 eV on average, and was about as often too wide as too narrow.", "r²SCAN+U can choose the wrong magnetic order, or give one to a crystal that really has none."], "caution": "The crystal's structure or ground state is in some doubt; see the notes after the results.", "values": {"sites": {"Sb": {"isomer_shift_mm_per_s": 7.42, "quadrupole_coupling_mm_per_s": -0.74, "Vzz_1e21_V_per_m2": 1.69, "asymmetry": 0.06, "Vzz_axis": "along c", "contact_hyperfine_field_T": null}}}, "structure": {"cell": {"a": 5.184, "c": 5.689}, "sites": [["Ba", "1a", 0, 0, 0], ["Cr", "1d", "1/3", "2/3", 0.5], ["Sb", "1f", "2/3", "1/3", 0.5], ["O", "6l", 0.0158, 0.4114, 0.306]], "relaxed_in": "r²SCAN+U (U = 1 eV on Cr)", "starting_structure": "a calculated one from the Alexandria database"}, "ground_state": {"method": "r²SCAN+U", "program": "dft", "energy_above_hull_meV_per_atom": 173, "magnetic_order": "antiferromagnetic"}, "notes_on_the_results": {"notes": ["At Sb the calculation gives a contact hyperfine field of size 10.9 T.", "By Löwdin's projections, Sb's valence shell holds 1.00 s and 1.75 p electrons, of which the p orbital along the axis of Vzz holds 0.57 electrons, and the two across it 0.59 each on average. These counts move charge from anions to cations, so they compare only between sites with like neighbours, and to about 0.03 electron. In our tests an imbalance of under 0.2 electron followed the gradient poorly. In a few test crystals an s electron was worth about −19 mm/s of shift, and a p electron +1.", "The remaining notes are on the crystal's structure and ground state.", "The electrons with a U may settle in several states, and this is the lowest that a search found in this cell."]}, "run_times": {"this_property": ["r²SCAN single point (18 atoms, 36 k-points, spin-polarised): 71 s on 4 vCPUs (AMD EPYC).", "r²SCAN single point, 2 runs (18 atoms, 147 k-points, spin-polarised): 49 to 63 s each on 16 vCPUs (AMD EPYC).", "r²SCAN single point with electric field gradients (18 atoms, 147 k-points, spin-polarised): 44 s on 16 vCPUs (AMD EPYC).", "Together these used 46 vCPU-minutes."]}}